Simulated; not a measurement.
{"formula": "Mg8B5N10I", "space_group": "Imma", "property": "Bader charges", "method": {"name": "r²SCAN, with Bader's analysis of the density", "program": "our DFT code", "known_error": "In our tests on over 100 crystals, our DFT code's and VASP's mean charges of an element differed by 0.01 e in the median, and by about 0.3 e at most, in perchlorates, where our DFT code's match a calculation with all the electrons."}, "notes": ["A Bader charge is not an oxidation state: in a salt it's usually smaller, and in an alloy it also counts how the atoms share the space.", "Our own script averages the atoms' charges, and gives any maximum of the density on a bond between two like atoms of a non-metal or metalloid to those atoms.", "The values leave out spin–orbit coupling.", "The remaining notes are on the crystal's structure and ground state.", "The gap in r²SCAN is typically 20 to 30% too narrow, by our tests."], "structure": {"cell": {"a": 9.347, "b": 13.526, "c": 11.18}, "sites": [["Mg", "8f", 0.2487, 0, 0], ["Mg", "8g", 0.25, 0.0657, 0.25], ["Mg", "8g", 0.25, 0.6452, 0.25], ["Mg", "8i", 0.2039, 0.25, 0.0252], ["B", "4e", 0, 0.25, 0.8463], ["B", "8h", 0, 0.0443, 0.6481], ["B", "8h", 0, 0.1138, 0.0994], ["N", "8i", 0.1425, 0.25, 0.8492], ["N", "16j", 0.1424, 0.0432, 0.65], ["N", "16j", 0.1431, 0.1152, 0.0972], ["I", "4e", 0, 0.25, 0.4031]], "relaxed_in": "r²SCAN", "starting_structure": "a measured one from the Crystallography Open Database"}, "values": {"mean_charges_e": {"Mg": 1.72, "B": 2.2, "N": -2.39, "I": -0.84}, "mean_basin_volumes_Å3": {"Mg": 5.7, "B": 3.3, "N": 23.9, "I": 52.4}}, "ground_state": {"method": "r²SCAN", "program": "our DFT code", "energy_above_hull_meV_per_atom": 13, "magnetic_order": "none"}, "run_times": {"this_property": ["Our DFT code, r²SCAN single point with Bader charges (48 atoms, 72 k-points): 24 s on 16 vCPUs (AMD EPYC)."]}}